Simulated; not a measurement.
{"formula": "LaHf2Zn9", "space_group": "R-3m", "property": "plasma frequency and Fermi velocity", "method": {"name": "r²SCAN", "program": "The DFT code and BoltzTraP2 26.3.1", "known_error": "In our tests on 28 metals, its plasma frequencies missed the measured ones by 13% in the median and were mostly too high, most of all in the magnets Fe and FeSn, at 1.7 and 2.6 times the measured."}, "notes": ["BoltzTraP2 interpolated the bands from 290 irreducible k-points. The sums over the Fermi surface are at 300 K, without spin–orbit coupling. The plasma frequency is Drude's, unscreened. All electrons are taken to have one mean free path λ, which isn't calculated. Correlations that make electrons heavier are left out.", "These are the figures of the magnetic order that is given, and can change much with that order.", "The remaining notes are on the crystal's structure and ground state.", "r²SCAN can give a metal moments that are too large, or that the real one lacks, and can choose the wrong order."], "values": {"plasma_frequency_eV": 4.03, "rms_fermi_velocity_1e5_m_per_s": 4.64, "resistivity_times_mean_free_path_1e-16_ohm_m2": 15.1, "lowest_plasma_frequency_eV": 3.94, "highest_plasma_frequency_eV": 4.21, "resistivity_times_mean_free_path_along_best_axis_1e-16_ohm_m2": 14.4, "resistivity_times_mean_free_path_along_worst_axis_1e-16_ohm_m2": 15.6, "spin_polarisation_of_current_percent": -3}, "structure": {"cell": {"a": 5.265, "c": 25.238}, "sites": [["La", "3a", 0, 0, 0], ["Hf", "6c", 0, 0, 0.1455], ["Zn", "3b", 0, 0, 0.5], ["Zn", "6c", 0, 0, 0.3356], ["Zn", "18h", 0.1628, 0.8372, 0.2468]], "relaxed_in": "r²SCAN", "starting_structure": "a calculated one from the Alexandria database"}, "ground_state": {"method": "r²SCAN", "program": "dft", "energy_above_hull_meV_per_atom": 10, "magnetic_order": "ferromagnetic"}, "notes_on_the_results": {"notes": ["The plasma frequency is 3.94 eV in the ab plane and 4.21 along c, with a root mean square of 4.03.", "The resistivity times λ is 15.6 × 10⁻¹⁶ Ω m² in the ab plane and 14.4 along c, with a harmonic mean of 15.1.", "The mean plasma frequency is 2.80 eV for the majority spin and 2.90 eV for the minority spin, which add in squares. In these sums the two spins have 0.20 and 0.28 states per eV and atom, with root-mean-square velocities of 5.00 and 4.37 × 10⁵ m/s. With one relaxation time, the current's spin polarisation is 3%, in favour of the minority spin."]}, "run_times": {"this_property": ["r²SCAN single point with band energies, 5 runs (12 atoms, 1,024 k-points, spin-polarised): from 30 s (bands at 48 k-points) to 61 s (bands at 290 k-points) on 16 vCPUs (AMD EPYC), summing to 3.8 min.", "BoltzTraP2, band interpolation and Boltzmann transport, 3 runs (12 atoms): from 7 s (13 bands, 48 irreducible k-points) to 9 s (13 bands, 290 irreducible k-points) on 4 vCPUs (AMD EPYC), summing to 24 s.", "Together these used 63 vCPU-minutes."]}}